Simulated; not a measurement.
{"material": "amorphous Ti₀.₉Al₀.₁O₁.₉₅ on monolayer MoS₂", "family": "amorphous insulators on monolayer channels", "design": {"channel": "MoS2", "host": "Ti", "guest": "Al", "share": 0.1, "nitrogen": 0}, "what": "one periodic stack of amorphous Ti₀.₉Al₀.₁O₁.₉₅ and monolayer MoS₂, with two interfaces", "formula": "Al4Mo12Ti36H8O82S24", "method": "A stack is periodic, with one perfect trigonal prismatic sheet of 12 formula units between the two faces of a film of the insulator. The film was melted and quenched alone by the learned potential PET-MAD, with every mass set to 25 u, and four hydrogens on each face, which extra anions balance (two H₂O in an oxide). Restraints kept it within 21 Å, the anions apart, and each hydrogen on an anion near its face. That potential, with D3's dispersion, laid the sheet on the film and set the stack's height. Then r²SCAN+rVV10 relaxed its atoms for up to about eight steps at Γ, and r²SCAN at one other k-point lined up the sheet and the film's middle by the potentials at their atoms. The insulator's edges are medians over 6 cells of the glass alone, which PET-MAD quenched and r²SCAN relaxed. They are from PBE0 with 1/ε∞ of exact exchange, in one snapshot of PET-MAD's zero-point and 300 K vibrations. The sheet is cut from the 2H crystal, as r²SCAN+rVV10 relaxes that. Its edges are the free sheet's in HSE06, each moved as spin–orbit coupling moves r²SCAN's. The code is our DFT code, but for the crystal, the spin–orbit shifts and the glass's ε∞, which are VASP's.", "check_against_measurements": {"summary": "This method failed its check, against 20 barriers for holes by photoemission on MoS₂ and WS₂ of one or more layers. A change of insulator was 1.31 eV off (root mean square), where 0.5 was allowed and predicting no change gives 1.28. The values were 1.0 eV off, and the worst, one each of TiO₂ and ZnO, 2.5 eV. Three changes of channel on silica were 0.95 eV off, against 0.57. Six conduction edges by internal photoemission were from 0.4 eV too low to 1.4 eV too high. These figures are from before hydrogen was tethered to the anions in the melt. The channel's gap, which the barrier for electrons subtracts, is unchecked, as are the density, the permittivity and the bonds.", "properties": {}}, "caveats": ["The barriers rest on the dipoles of the film's faces, which the potential and the assumed amount of hydrogen set, and the standard errors leave that out. The potential feels no long-range field, and nothing keeps a film unpolarised. So a stack's barriers are for the film's middle, between faces whose own can differ by 2 eV. An insulator that is grown on a sheet may meet it quite differently, and its screening of the sheet's gap isn't included.", "A stack has a gap if r²SCAN gives it over 0.3 eV at its one k-point. The others are averaged in, and the mean is unsound if they are the majority.", "By our own rule, a cell is partly crystallised if its cations' strongest Bragg peak is over half a perfect crystal's. Glassy ones have 0.15 to 0.4 of it, and some lie between.", "The hybrid's gaps of these glasses can miss those of real films by about 2 eV either way. Silica's is 9.9 eV against a measured 8.9 (Afanas'ev and Stesmans, 2000).", "The quick quench leaves defects in some films, such as molecules of water, or silicon with under four anions."], "against_photoemission": "This very pair wasn't compared. In the check's TiO₂ on monolayer MoS₂, the barrier for holes is within 0.1 eV of one group's measured value. In the check's TiO₂ on multilayer MoS₂, the barrier for holes is 2.49 eV above one group's measured value. Those two groups' measurements conflict by about 2.5 eV, once the calculated change with thickness is allowed for. This design may miss by another amount.", "this_stack": {"electron_barrier_ev": 0.645, "hole_barrier_ev": 2.021, "r2scan_gap_at_one_k_point_ev": 1.9}, "mean_of_all_stacks": {"electron_barrier_ev": 0.378, "hole_barrier_ev": 2.288, "percent_with_a_gap": 100.0}, "partly_crystallised": false, "strongest_bragg_peak_of_the_cations": 0.233, "closest_pair_across_without_hydrogen": {"atoms": "S–O", "angstrom": 3.03}, "hydrogens_on_no_anion": 0, "quench_ps": 14.7, "structure_from_learned_potential": {"lattice_angstrom": [[11.0, 0.0, 0.0], [-5.5, 9.526, 0.0], [0.0, 0.0, 25.268]], "sites_fractional": [["Mo", 0.1897, 0.6563, 0.0559], ["S", 0.856, 0.3227, 0.9945], ["S", 0.856, 0.3234, 0.1172], ["Mo", 0.3568, 0.9896, 0.0554], ["S", 0.023, 0.6564, 0.9942], ["S", 0.0227, 0.6565, 0.1173], ["Mo", 0.1906, 0.1562, 0.0561], ["S", 0.856, 0.8232, 0.9947], ["S", 0.8569, 0.8235, 0.1177], ["Mo", 0.3574, 0.4887, 0.0569], ["S", 0.0236, 0.156, 0.9946], ["S", 0.0233, 0.1569, 0.1174], ["Mo", 0.5219, 0.8224, 0.0568], ["S", 0.1916, 0.4888, 0.9954], ["S", 0.1891, 0.4896, 0.1176], ["Mo", 0.5232, 0.3231, 0.0561], ["S", 0.1899, 0.9897, 0.9943], ["S", 0.1919, 0.9895, 0.1168], ["Mo", 0.6905, 0.6563, 0.0565], ["S", 0.3573, 0.3231, 0.9947], ["S", 0.3568, 0.322, 0.118], ["Mo", 0.8561, 0.9893, 0.0562], ["S", 0.5241, 0.6563, 0.9959], ["S", 0.5237, 0.6566, 0.1183], ["Mo", 0.6885, 0.1558, 0.0561], ["S", 0.3564, 0.8223, 0.9943], ["S", 0.3551, 0.8235, 0.1176], ["Mo", 0.8557, 0.4899, 0.0558], ["S", 0.5232, 0.157, 0.9942], ["S", 0.5221, 0.156, 0.1173], ["Mo", 0.0232, 0.8232, 0.0559], ["S", 0.6892, 0.49, 0.9946], ["S", 0.6897, 0.4896, 0.1177], ["Mo", 0.0229, 0.3224, 0.0559], ["S", 0.6877, 0.9877, 0.9954], ["S", 0.6894, 0.9902, 0.1179], ["Ti", 0.2528, 0.8268, 0.3494], ["Ti", 0.1264, 0.4828, 0.7333], ["O", 0.4204, 0.3463, 0.3723], ["Ti", 0.2781, 0.0592, 0.5009], ["Ti", 0.4506, 0.1864, 0.3693], ["Ti", 0.6459, 0.9172, 0.4434], ["O", 0.3141, 0.4752, 0.417], ["O", 0.762, 0.7287, 0.378], ["O", 0.6745, 0.4229, 0.7702], ["O", 0.5753, 0.917, 0.5392], ["O", 0.1199, 0.1528, 0.6303], ["O", 0.8119, 0.0599, 0.6178], ["O", 0.5451, 0.4679, 0.4682], ["O", 0.3564, 0.2889, 0.6732], ["O", 0.088, 0.7717, 0.3916], ["Ti", 0.1182, 0.9565, 0.281], ["Ti", 0.6418, 0.0324, 0.597], ["O", 0.2868, 0.6138, 0.5322], ["O", 0.0172, 0.1847, 0.4177], ["Ti", 0.1835, 0.1955, 0.7072], ["O", 0.0189, 0.0075, 0.7067], ["O", 0.9731, 0.4538, 0.694], ["O", 0.5911, 0.285, 0.6812], ["O", 0.2859, 0.4247, 0.5989], ["O", 0.9744, 0.3384, 0.4972], ["Ti", 0.8823, 0.9206, 0.7551], ["Ti", 0.6359, 0.3107, 0.5981], ["O", 0.7834, 0.27, 0.8269], ["O", 0.1691, 0.3215, 0.3248], ["Ti", 0.3739, 0.349, 0.4496], ["Ti", 0.2039, 0.454, 0.8567], ["Ti", 0.2931, 0.59, 0.6117], ["O", 0.6785, 0.7878, 0.2749], ["Ti", 0.5939, 0.7243, 0.6771], ["O", 0.57, 0.9687, 0.6811], ["O", 0.2488, 0.5936, 0.6822], ["Ti", 0.0735, 0.5184, 0.5153], ["O", 0.7718, 0.0259, 0.7663], ["O", 0.6641, 0.9113, 0.375], ["Al", 0.3119, 0.6342, 0.4212], ["O", 0.1255, 0.3166, 0.721], ["O", 0.2458, 0.0366, 0.5755], ["O", 0.486, 0.2343, 0.8422], ["O", 0.9561, 0.8496, 0.3149], ["O", 0.8427, 0.5533, 0.8553], ["O", 0.9945, 0.0925, 0.5272], ["O", 0.3033, 0.9824, 0.6854], ["O", 0.8801, 0.3111, 0.3537], ["Ti", 0.4918, 0.0894, 0.6873], ["Ti", 0.922, 0.8945, 0.5162], ["Ti", 0.9225, 0.1553, 0.4786], ["Ti", 0.2317, 0.8968, 0.6218], ["O", 0.0649, 0.7482, 0.6389], ["O", 0.9795, 0.6162, 0.5071], ["O", 0.5151, 0.1005, 0.6144], ["O", 0.7889, 0.7051, 0.5048], ["O", 0.4898, 0.7003, 0.6195], ["O", 0.3032, 0.698, 0.3579], ["Ti", 0.7389, 0.5387, 0.4795], ["O", 0.4569, 0.7735, 0.4549], ["O", 0.3819, 0.6156, 0.8842], ["O", 0.7192, 0.1987, 0.5609], ["Ti", 0.3842, 0.8052, 0.5239], ["O", 0.1586, 0.6145, 0.4501], ["O", 0.5937, 0.2639, 0.322], ["Ti", 0.6452, 0.2132, 0.4877], ["Ti", 0.4746, 0.6796, 0.8145], ["Ti", 0.9322, 0.0, 0.635], ["O", 0.4403, 0.5795, 0.3081], ["O", 0.0478, 0.5562, 0.7852], ["O", 0.0775, 0.9054, 0.4832], ["Ti", 0.945, 0.4604, 0.8393], ["Ti", 0.8915, 0.6824, 0.3616], ["Ti", 0.9917, 0.2273, 0.3502], ["O", 0.0822, 0.5209, 0.5916], ["O", 0.5268, 0.747, 0.7409], ["O", 0.8053, 0.9315, 0.4686], ["O", 0.4917, 0.3358, 0.5876], ["O", 0.3239, 0.8096, 0.5952], ["Al", 0.1027, 0.7511, 0.4628], ["O", 0.9065, 0.0633, 0.3155], ["O", 0.5519, 0.1004, 0.7619], ["O", 0.2739, 0.8676, 0.4919], ["O", 0.9164, 0.8722, 0.5886], ["O", 0.6187, 0.646, 0.8303], ["O", 0.0354, 0.3246, 0.8162], ["O", 0.8378, 0.1037, 0.8925], ["O", 0.9646, 0.0318, 0.8143], ["O", 0.2866, 0.5511, 0.7936], ["Al", 0.6266, 0.2565, 0.8029], ["O", 0.3287, 0.155, 0.4355], ["O", 0.7929, 0.4733, 0.6179], ["O", 0.1938, 0.0574, 0.8673], ["O", 0.8619, 0.7517, 0.7715], ["O", 0.2005, 0.849, 0.2825], ["O", 0.6169, 0.2653, 0.4184], ["Ti", 0.3366, 0.2489, 0.823], ["Ti", 0.972, 0.5532, 0.6382], ["O", 0.0739, 0.4904, 0.8908], ["O", 0.2577, 0.3275, 0.8685], ["Ti", 0.5231, 0.3976, 0.7143], ["O", 0.6054, 0.5683, 0.6868], ["O", 0.4287, 0.3976, 0.7731], ["Ti", 0.7455, 0.5922, 0.8081], ["O", 0.8348, 0.5364, 0.3179], ["O", 0.5146, 0.8606, 0.8217], ["Ti", 0.8889, 0.1487, 0.8246], ["O", 0.239, 0.1406, 0.767], ["O", 0.8204, 0.5327, 0.4155], ["O", 0.2879, 0.2483, 0.5158], ["O", 0.4711, 0.1116, 0.507], ["O", 0.7755, 0.8619, 0.6844], ["O", 0.7018, 0.3867, 0.521], ["O", 0.2534, 0.1127, 0.3198], ["O", 0.3918, 0.9947, 0.3694], ["Ti", 0.5858, 0.9463, 0.7571], ["Ti", 0.2981, 0.2687, 0.593], ["Ti", 0.78, 0.8719, 0.3312], ["O", 0.0768, 0.009, 0.2192], ["Ti", 0.7572, 0.3732, 0.3595], ["O", 0.7258, 0.1098, 0.4585], ["Al", 0.3385, 0.4374, 0.348], ["H", 0.404, 0.6434, 0.3083], ["H", 0.5922, 0.6953, 0.2824], ["H", 0.9962, 0.0213, 0.2165], ["H", 0.2272, 0.1858, 0.3215], ["H", 0.2086, 0.9806, 0.8584], ["H", 0.1016, 0.0332, 0.8522], ["H", 0.7881, 0.1463, 0.9081], ["H", 0.434, 0.6122, 0.9142]]}, "structure_after_r2scan": {"lattice_angstrom": [[11.0, 0.0, 0.0], [-5.5, 9.526, 0.0], [0.0, 0.0, 25.268]], "sites_fractional": [["Mo", 0.202, 0.6291, 0.0538], ["S", 0.8681, 0.2967, 0.9925], ["S", 0.8691, 0.296, 0.1155], ["Mo", 0.3693, 0.9623, 0.0537], ["S", 0.0355, 0.6304, 0.9923], ["S", 0.0358, 0.6295, 0.1159], ["Mo", 0.2027, 0.1289, 0.0538], ["S", 0.8693, 0.7958, 0.992], ["S", 0.8692, 0.7962, 0.1159], ["Mo", 0.3688, 0.4613, 0.0542], ["S", 0.0359, 0.1285, 0.9918], ["S", 0.0352, 0.1298, 0.1149], ["Mo", 0.5348, 0.7954, 0.0543], ["S", 0.2032, 0.4621, 0.9923], ["S", 0.2017, 0.462, 0.1155], ["Mo", 0.5358, 0.2959, 0.054], ["S", 0.2026, 0.9622, 0.9921], ["S", 0.2039, 0.9626, 0.1154], ["Mo", 0.703, 0.6292, 0.0541], ["S", 0.3694, 0.2954, 0.992], ["S", 0.3687, 0.2949, 0.116], ["Mo", 0.8684, 0.9621, 0.0537], ["S", 0.536, 0.6287, 0.9928], ["S", 0.5356, 0.6286, 0.1159], ["Mo", 0.7018, 0.1286, 0.054], ["S", 0.3687, 0.7957, 0.992], ["S", 0.3682, 0.7955, 0.1158], ["Mo", 0.8689, 0.4634, 0.054], ["S", 0.5359, 0.1295, 0.9919], ["S", 0.5356, 0.1288, 0.1157], ["Mo", 0.036, 0.7963, 0.0541], ["S", 0.7021, 0.4626, 0.9921], ["S", 0.7024, 0.4627, 0.116], ["Mo", 0.0355, 0.2958, 0.0534], ["S", 0.7006, 0.9607, 0.9924], ["S", 0.702, 0.9622, 0.1159], ["Ti", 0.2475, 0.833, 0.3513], ["Ti", 0.1199, 0.4868, 0.7361], ["O", 0.4089, 0.349, 0.373], ["Ti", 0.2742, 0.0653, 0.5029], ["Ti", 0.4409, 0.1909, 0.3709], ["Ti", 0.6406, 0.9227, 0.4436], ["O", 0.3057, 0.4805, 0.417], ["O", 0.7573, 0.7336, 0.3795], ["O", 0.6708, 0.4329, 0.7697], ["O", 0.5664, 0.9247, 0.5405], ["O", 0.1168, 0.164, 0.6305], ["O", 0.8073, 0.0654, 0.616], ["O", 0.5354, 0.4752, 0.4684], ["O", 0.3554, 0.2891, 0.6727], ["O", 0.0816, 0.7768, 0.3931], ["Ti", 0.1125, 0.9589, 0.2814], ["Ti", 0.636, 0.0391, 0.5984], ["O", 0.2833, 0.6186, 0.5345], ["O", 0.0084, 0.1876, 0.4183], ["Ti", 0.1847, 0.2015, 0.7083], ["O", 0.0187, 0.0147, 0.706], ["O", 0.9624, 0.4457, 0.6972], ["O", 0.591, 0.2939, 0.681], ["O", 0.2874, 0.4354, 0.6027], ["O", 0.9666, 0.3456, 0.497], ["Ti", 0.8815, 0.9334, 0.7551], ["Ti", 0.6329, 0.3177, 0.5986], ["O", 0.7846, 0.2838, 0.8249], ["O", 0.158, 0.3244, 0.3257], ["Ti", 0.3629, 0.3532, 0.4508], ["Ti", 0.2048, 0.4669, 0.8582], ["Ti", 0.2887, 0.5982, 0.6141], ["O", 0.67, 0.7887, 0.276], ["Ti", 0.5934, 0.7352, 0.6777], ["O", 0.5681, 0.9812, 0.6811], ["O", 0.238, 0.601, 0.6839], ["Ti", 0.0704, 0.5259, 0.5172], ["O", 0.7707, 0.0393, 0.7662], ["O", 0.6615, 0.9167, 0.3756], ["Al", 0.3081, 0.6412, 0.4216], ["O", 0.1314, 0.3251, 0.7223], ["O", 0.2403, 0.0437, 0.5769], ["O", 0.4869, 0.2492, 0.842], ["O", 0.9476, 0.8483, 0.314], ["O", 0.8383, 0.5627, 0.8555], ["O", 0.99, 0.0987, 0.5272], ["O", 0.2979, 0.9867, 0.6852], ["O", 0.8681, 0.3109, 0.3551], ["Ti", 0.487, 0.098, 0.687], ["Ti", 0.9181, 0.9015, 0.5172], ["Ti", 0.9155, 0.1622, 0.4794], ["Ti", 0.2198, 0.8989, 0.6232], ["O", 0.0576, 0.7481, 0.6429], ["O", 0.9832, 0.6279, 0.5102], ["O", 0.5095, 0.1092, 0.6141], ["O", 0.7863, 0.7108, 0.5055], ["O", 0.4851, 0.7144, 0.6219], ["O", 0.2978, 0.7036, 0.3586], ["Ti", 0.7265, 0.5436, 0.4788], ["O", 0.4529, 0.7784, 0.4559], ["O", 0.3834, 0.6256, 0.8854], ["O", 0.7146, 0.2071, 0.5616], ["Ti", 0.3775, 0.8102, 0.5245], ["O", 0.1596, 0.6266, 0.4524], ["O", 0.5843, 0.2678, 0.3234], ["Ti", 0.642, 0.2219, 0.4884], ["Ti", 0.4731, 0.6909, 0.8151], ["Ti", 0.9312, 0.0103, 0.6352], ["O", 0.4289, 0.5801, 0.3074], ["O", 0.0483, 0.5747, 0.7853], ["O", 0.0742, 0.9127, 0.4844], ["Ti", 0.9453, 0.4748, 0.8387], ["Ti", 0.8863, 0.686, 0.3624], ["Ti", 0.9812, 0.2282, 0.3505], ["O", 0.078, 0.5217, 0.5935], ["O", 0.5273, 0.7598, 0.7415], ["O", 0.7979, 0.9357, 0.4702], ["O", 0.49, 0.3447, 0.5868], ["O", 0.3135, 0.8145, 0.5956], ["Al", 0.1005, 0.7599, 0.4643], ["O", 0.9032, 0.0649, 0.316], ["O", 0.5481, 0.1112, 0.7622], ["O", 0.2735, 0.8798, 0.4917], ["O", 0.9181, 0.881, 0.5897], ["O", 0.6117, 0.6493, 0.8307], ["O", 0.0376, 0.3461, 0.812], ["O", 0.8525, 0.1243, 0.891], ["O", 0.9694, 0.0522, 0.8115], ["O", 0.2867, 0.5654, 0.7949], ["Al", 0.626, 0.268, 0.8027], ["O", 0.3223, 0.1627, 0.4374], ["O", 0.7944, 0.4776, 0.6191], ["O", 0.1904, 0.0668, 0.8689], ["O", 0.8574, 0.7642, 0.7729], ["O", 0.1971, 0.855, 0.2844], ["O", 0.6088, 0.273, 0.4199], ["Ti", 0.3335, 0.2558, 0.8229], ["Ti", 0.9701, 0.5529, 0.6417], ["O", 0.0709, 0.4988, 0.8907], ["O", 0.2511, 0.3344, 0.8668], ["Ti", 0.521, 0.4058, 0.7146], ["O", 0.6016, 0.5774, 0.6872], ["O", 0.4206, 0.4029, 0.7715], ["Ti", 0.7421, 0.6019, 0.8085], ["O", 0.8274, 0.5397, 0.3187], ["O", 0.5158, 0.8733, 0.8225], ["Ti", 0.8924, 0.1685, 0.8226], ["O", 0.241, 0.1428, 0.7673], ["O", 0.8153, 0.5367, 0.4165], ["O", 0.2813, 0.2575, 0.5172], ["O", 0.4679, 0.124, 0.5086], ["O", 0.7741, 0.8753, 0.6849], ["O", 0.7008, 0.3972, 0.5207], ["O", 0.2427, 0.1124, 0.3231], ["O", 0.3851, 0.9995, 0.3731], ["Ti", 0.584, 0.9588, 0.7582], ["Ti", 0.2962, 0.2778, 0.5941], ["Ti", 0.7756, 0.8742, 0.3314], ["O", 0.0895, 0.0129, 0.2172], ["Ti", 0.748, 0.3767, 0.3603], ["O", 0.72, 0.1158, 0.4589], ["Al", 0.3277, 0.44, 0.3483], ["H", 0.3906, 0.6424, 0.3057], ["H", 0.5819, 0.6978, 0.2833], ["H", 0.0233, 0.0398, 0.2048], ["H", 0.2148, 0.1842, 0.3248], ["H", 0.2018, 0.9879, 0.8596], ["H", 0.0991, 0.0454, 0.854], ["H", 0.8271, 0.1794, 0.9137], ["H", 0.439, 0.6146, 0.9129]]}, "definitions": "The barrier for holes is the channel's valence edge less the insulator's, and that for electrons is the insulator's conduction edge less the channel's. By our own rule, the glass's valence edge passes over one filled level for every 20 anions, which in oxides usually puts it 0.2 to 0.7 eV under the highest, and with nitrogen can put it further. Its conduction edge passes over up to as many empty levels that are spread over fewer than ten atoms.", "run_times": ["r²SCAN and HSE06 on the channel in our DFT code, 2 runs (3 to 12 atoms): 8 to 30 s each on 16 vCPUs (AMD EPYC, Intel Xeon).", "melt, quench and vibrations of the glass with PET-MAD, 6 runs (106 atoms): 2,330 to 3,290 s each on 4 vCPUs (AMD EPYC).", "r²SCAN relaxation of the glass in our DFT code, 6 runs (106 atoms): 191 to 702 s each on 16 vCPUs (AMD EPYC, Intel Xeon).", "levels of the glass in our DFT code, once with HSE06 and twice with dielectric-dependent PBE0, 6 runs (106 atoms): 245 to 395 s each on 16 vCPUs (AMD EPYC).", "melt and quench of the film with PET-MAD, 16 runs (130 atoms): 1,498 to 1,637 s each on 4 vCPUs (AMD EPYC).", "relaxation of the sheet on the film with PET-MAD and D3, 16 runs (166 atoms): 417 to 901 s each on 4 vCPUs (AMD EPYC).", "r²SCAN+rVV10 relaxation of the stack in our DFT code, 16 runs (166 atoms): 62 to 197 s each on 16 vCPUs (AMD EPYC, Intel Xeon)."]}